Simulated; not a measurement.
{"formula": "Cu2Sb", "space_group": "P4/nmm", "property": "optical response and colour of a metal", "method": {"name": "r²SCAN", "program": "dft", "known_error": "In our tests on 21 metals, its reflectance near 633 nm missed the measured one by 4 percentage points in the median, but by 19 to 28 in copper, TiN and AuAl₂, and in an earlier test by 38 in VN."}, "notes": ["The spectrum is that of independent particles, without local fields or spin–orbit coupling. The free electrons' damping isn't calculated, but taken as 0.1 eV. The transitions between bands are smeared by 0.1 eV, and their lifetimes, which would smooth peaks and dips, are left out.", "A reflectance is a flat surface's at normal incidence, and the colour is that of its mirror reflection in daylight. They and ε are means over polarisations. The film is free-standing and has that mean ε, and the sunlight is AM1.5G. The sphere is far smaller than the wavelength, and a value for a range is a mean over photon energy. The dip is the lowest clear local minimum from 390 to 750 nm, and its place is only rough.", "r²SCAN puts the filled d bands of Cu too high, so any transitions from them begin too low, in a true metal by some tenths of an eV.", "The lowest plasmon is taken as the first energy at which ε₁ rises through zero with an ε₂ under 2, or under 5 if that zero is sharp. The strongest peak of energy loss can lie far higher. Over 8 eV ε₁ often grazes zero, so the plasmon can be many eV wide, and another zero could have counted. Its energy hasn't been tested against measurement."], "structure": {"origin_choice": 2, "cell": {"a": 3.999, "c": 6.057}, "sites": [["Cu", "2a", 0.75, 0.25, 0], ["Cu", "2c", 0.25, 0.25, 0.2654], ["Sb", "2c", 0.25, 0.25, 0.7016]], "relaxed_in": "r²SCAN", "starting_structure": "a measured one from the Crystallography Open Database"}, "values": {"unscreened_plasma_energy_of_free_electrons_eV": 6.53, "least_unscreened_plasma_energy_over_polarisations_eV": 5.71, "polarisation_of_plasmon_and_onset": "across c", "lowest_plasmon_eV": 15.34, "interband_onset_eV": null, "reflectance_percent": {"450 nm": 58, "550 nm": 52, "633 nm": 41, "650 nm": 43}, "permittivity_at_633_nm": {"ε1": 2.9, "ε2": 12}, "dip_in_reflectance": {"wavelength_nm": 630, "reflectance_percent": 41}, "interband_ε2": {"0.5 eV": 42, "0.75 eV": 32, "1 eV": 19, "1.25 eV": 16, "1.5 eV": 19, "2 eV": 12, "3 eV": 16, "5 eV": 7.5}, "colour_CIELAB": {"L*": 76, "a*": -6, "b*": -7, "C*": 9}, "sunlight_absorbed_by_an_opaque_piece_percent": 36, "daylight_through_a_10_nm_film_percent": 23, "width_of_hyperbolic_range_eV": 0.0, "absorption_of_a_small_sphere_in_water_um2_per_um3": {"400 to 700 nm": 14, "700 to 1350 nm": 6.0}, "mean_interband_ε2_from_800_to_2500_nm": 24}, "ground_state": {"method": "r²SCAN", "program": "dft", "energy_above_hull_meV_per_atom": 31, "magnetic_order": "none"}, "notes_on_the_results": {"notes": ["The free electrons' plasma energy is 6.53 eV (6.9 across c and 5.7 along c). The plasmon is given for light polarised across c, where the crystal conducts best. That polarisation's ε₁ first rises through zero at 1.91 eV, but with an ε₂ of 9.8 that is too damped to count as a plasmon. The lowest zero that is sharp, or has little loss, is the plasmon at 15.34 eV.", "Up to 8 eV, the mean ε₂ of the transitions between bands has a local peak of 25 at 2.5 eV. For light polarised across c, the ε₂ of the transitions between bands is already over 1 at 0.3 eV, the lowest energy that is looked at, so no onset is given. A clear window, in which it stays under 1 just above the plasmon, is looked for only where the plasmon lies under 5 eV.", "At 633 nm, depending on the polarisation, it reflects 39% across c and 45% along c, a contrast of 5 points by the unrounded values.", "Between 0.5 and 5 eV, a small sphere of it in water absorbs with its most prominent peak at 1.85 eV, where its cross-section for each volume is 18 μm² per μm³ and ε is −2.4 + 9.7i for the polarisation that absorbs most. By 5 eV that cross-section has risen further, to 71. The sphere's plasmon needs ε₁ near −3.5 and a small ε₂.", "From 1.26 eV to 1.55 eV, ε₁ is negative for one polarisation and positive for another. But to count as hyperbolic it has to be larger in size than ε₂ in both, and no such range is 0.05 eV wide. Within that stretch it comes nearest at 1.40 eV, where ε is −16 + 17i across c and 6.2 + 24i along c."]}, "run_times": {"this_property": ["r²SCAN single point with independent-particle optics (6 atoms, 640 k-points, 30 empty bands): 8.8 min on 4 vCPUs (AMD EPYC)."]}}